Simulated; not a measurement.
{"formula": "Zr6ON", "space_group": "R-3", "property": "phonon-limited electrical resistivity", "method": {"name": "Harmonic phonons and their coupling to the electrons by linear response in r²SCAN, without spin–orbit coupling, and then the Boltzmann equation, whose result our own script scales to the converged plasma energy", "program": "dft", "known_error": "In our tests it gave 0.35 to 1.6 times the measured resistivities of 37 compounds, and typically 0.85 times."}, "notes": ["The mesh of phonons stands for a supercell 11 Å wide. The electrons' smearing of 0.4 eV, with which the phonons were calculated, can hide a weak charge-density wave. For the sums over the Fermi surface, the phonons and their coupling were interpolated onto a much denser mesh.", "The resistivity that is given without an axis is the inverse of the conductivity's mean over directions, the mean free path is a mean too, and the plasma energy a root mean square.", "The mean free path isn't scaled to the converged plasma energy, and its convergence with the mesh for the Fermi surface wasn't checked. With an eighth of the points on the mesh for the Fermi surface, the resistivity comes out within 1%, and the wire's differs by under 1%. The full mesh's density of states is within 3% of the converged one. The phonons' own mesh wasn't refined.", "In our tests on 20 superconductors, λ in r²SCAN was typically 1.5 times the value inferred from experiment."], "values": {"resistivity_300K_microohm_cm": 63, "resistivity_by_axis_300K_microohm_cm": {"a": 74, "c": 49}, "resistivity_rise_300K_percent_per_K": 0.38, "resistivity_77K_microohm_cm": 8.3, "resistivity_of_8nm_wire_along_best_of_three_axes_300K_microohm_cm": 69, "current_weighted_mean_free_path_300K_nm": 3.9, "drude_lifetime_300K_fs": 12, "electronic_thermal_conductivity_by_wiedemann_franz_300K_W_per_m_K": 12, "plasma_energy_eV": 2.5, "plasma_energy_by_axis_eV": {"a": 2.3, "c": 3.0}, "root_mean_square_fermi_speed_1e6_m_per_s": 0.29, "states_of_both_spins_at_fermi_level_per_eV_per_atom": 0.54, "electron_phonon_coupling_lambda": 0.35, "transport_electron_phonon_coupling": 0.36, "phonon_energy_below_which_half_of_the_transport_coupling_lies_meV": 20, "phonon_energy_below_which_half_of_the_resistivity_at_77K_lies_meV": 18}, "structure": {"cell": {"a": 5.658, "c": 15.695}, "sites": [["Zr", "18f", 0.0033, 0.3473, 0.2495], ["O", "3a", 0, 0, 0], ["N", "3b", 0, 0, 0.5]], "relaxed_in": "r²SCAN", "starting_structure": "a calculated one from the Alexandria database"}, "ground_state": {"method": "r²SCAN", "program": "dft", "energy_above_hull_meV_per_atom": 0, "magnetic_order": "none"}, "notes_on_the_results": {"notes": ["In μΩ cm, the resistivity is 1207 times the transport coupling, λ_tr, over the square of the plasma energy in eV, times 0.92 for how fully 300 K excites the phonons, and times 1.01 for the rest: the current favours the states that scatter least, and the bands change within kT of the Fermi level. The rise with temperature and the value at 77 K are by Ziman's formula, which at 77 K lay 10 to 80% above the full Boltzmann equation in our tests.", "The wire is a square one along c, the best of three directions at right angles, whose walls scatter every electron diffusely. Wires in other directions may differ: in our two tests on cubic metals, they gave up to 7% more in NiAl, and about twice as much in ReO₃."]}, "run_times": {"this_property": ["r²SCAN single point, 2 runs (8 atoms): 6 s (4×4×4 k-mesh) and 27 s (9×9×9 k-mesh) on 4 vCPUs (Intel Xeon).", "r²SCAN relaxation (8 atoms, 320 k-points, 2 steps): 8 s on 16 vCPUs (Intel Xeon).", "r²SCAN DFPT electron–phonon coupling with its ground state, Boltzmann resistivity and Eliashberg equations (8 atoms, 6×6×6 k-mesh, 2×2×2 q-mesh, 16×16×16 fine k- and q-mesh): 16 min on 60 vCPUs (Intel Xeon).", "Together these used 16 vCPU-hours."]}}